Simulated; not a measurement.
{"formula": "Mg2CoGa3", "space_group": "P6_3/mmc", "property": "magnetic ground state among collinear orders", "method": {"name": "r²SCAN", "program": "dft", "known_error": "On metals of V to Ni other than oxides and halides in our tests, it told rightly whether a magnet has a net moment or is an antiferromagnet in 82 of 96, made strong magnets' net moments 14% too large on average, and gave moments to 13 of 22 that have no magnetic order. Its competing phases and elements may have used any of our builds. Put on one zero, their energies agreed within 0.13 meV per atom in nine of ten, but about one magnetic run in fifty ended in another state."}, "notes": ["The moments are spins alone, and a site's is that within a sphere whose radius is about 0.4 of its atom's shortest bond.", "Moments that are too large can reverse the polarisation's sign, as they do in iron.", "r²SCAN puts the magnetic metals Cr, Fe and Co too low in energy beside many of their compounds, so one that has been made can seem unstable, most of all where that element is among its competing phases.", "In our tests r²SCAN made most magnetic metals' net moments too large, a few by over half. A weak moment can be several times too large, and even a large one may not be real."], "caution": "Some of these results are doubtful; see the notes after them.", "structure": {"cell": {"a": 5.181, "c": 8.095}, "sites": [["Mg", "4f", "1/3", "2/3", 0.0519], ["Co", "2a", 0, 0, 0], ["Ga", "6h", 0.836, 0.672, 0.25]], "relaxed_in": "r²SCAN", "starting_structure": "a calculated one from the Alexandria database"}, "values": {"magnetic_order": "ferromagnetic", "kind_of_order_is_decided_in_this_method": true, "net_moment_μB_per_formula_unit": 0.4, "magnetisation_T": 0.05, "site_moments_μB": {"Co": 0.51}, "spin_polarisation_at_fermi_level_percent": -37, "list_of_orders": [{"order": "parallel spins (0.4 μB on Co)", "energy_meV_per_magnetic_atom": 0}, {"order": "no moments", "energy_meV_per_magnetic_atom": 3.6}]}, "ground_state": {"method": "r²SCAN", "program": "dft", "energy_above_hull_meV_per_atom": 40}, "notes_on_the_results": {"notes": ["By their coarse meshes of k-points, the list's energies can be several meV off.", "The polarisation is averaged over about 0.1 eV, and is negative since it favours the minority spin.", "Another structure of this formula, one built by analogy with a form of Mg₂MnGa₃, in space group Cmcm, lies 13 meV per atom below the crystal.", "DFT often gives a metal weak moments that the real one lacks, so this one's may not be real.", "This is the lowest state found from seven collinear starts. The list's distances and energies, per Co, are from rougher runs with fewer k-points, on the structure relaxed from parallel spins. With the two compared states relaxed and with the full k-points, the best other state lies 4.8 meV per Co higher."]}}